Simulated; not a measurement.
{"formula": "CrMnIrSi", "space_group": "F-43m", "property": "relaxed structure and formation energy", "method": {"name": "r²SCAN", "program": "dft", "known_error": "On magnetic metals in our tests, it missed measured formation enthalpies by 0.08 eV per atom and volumes by 2% on average. Its competing phases and elements may have used any of our builds. Put on one zero, their energies agreed within 0.13 meV per atom in nine of ten, but about one magnetic run in fifty ended in another state."}, "notes": ["A learned potential took the relaxation's first steps, and DFT finished it. No distortion of lower symmetry was looked for, except any that an order of spins or orbitals brings, so the crystal may be unstable against one.", "The values with spin–orbit coupling rest on a further run, with no atom moved and the spins started along c. All the others leave it out.", "The hull is built from a list of measured and predicted phases of these elements, in the same method. Most of those were relaxed by a learned potential and then loosely by DFT, which in a few left the potential's cell as it was.", "In our tests the cohesive energies of 22 transition metals missed by 0.4 eV per atom on average, and a compound carries its elements' errors in proportion.", "The states at the Fermi level are averaged over about 0.1 eV.", "Our list of phases has no other structure of this formula, so none was compared.", "r²SCAN puts the magnetic metals Cr, Fe and Co too low in energy beside many of their compounds, so one that has been made can seem unstable, most of all where that element is among its competing phases. In our tests, the formation energies of CoSb, Co₂P, Zr₂Co, HfCo₂, FeGe, FeSi and Cr₃Si lay about 0.1 to 0.2 eV per atom above measured ones, but those of Pt's alloys with Cr or Fe (CrPt₃, FePt, FePt₃ and Fe₃Pt) lay about as far below.", "r²SCAN can give a metal moments that are too large, or that the real one lacks, and can choose the wrong order."], "values": {"formation_energy_eV_per_atom": -0.466, "energy_above_hull_meV_per_atom": 71, "cohesive_energy_eV_per_atom": 5.09, "band_gap_eV": 0.0, "states_at_fermi_level_per_eV_per_atom": 0.35, "unenhanced_sommerfeld_coefficient_mJ_per_K2_per_mol_of_atoms": 0.83, "density_g_per_cm3": 10.64, "volume_Å3_per_atom": 12.76, "magnetic_order": "ferrimagnetic", "kind_of_order_is_decided_in_this_method": true, "net_moment_μB_per_formula_unit": 2.0, "formation_energy_with_spin_orbit_eV_per_atom": -0.459, "band_gap_with_spin_orbit_eV": 0.0, "states_at_fermi_level_with_spin_orbit_per_eV_per_atom": 0.37, "dimensions_of_bonding": 3, "is_polar": false, "nearest_neighbours_Å": {"Cr–Mn": 2.55, "Cr–Si": 2.55, "Mn–Ir": 2.55}, "neighbours": {"Cr": "4 Mn at 2.55 Å, 4 Si at 2.55 Å and 6 Ir at 2.94 Å", "Mn": "4 Ir at 2.55 Å, 4 Cr at 2.55 Å and 6 Si at 2.94 Å", "Ir": "4 Mn at 2.55 Å, 4 Si at 2.55 Å and 6 Cr at 2.94 Å", "Si": "4 Cr at 2.55 Å, 4 Ir at 2.55 Å and 6 Mn at 2.94 Å"}, "lowest_mixture_of_other_formulas": [{"formula": "MnIrSi", "space_group": "Pnma", "share_of_atoms": 0.75, "formation_energy_eV_per_atom": -0.715, "structure_is_from": "the Materials Project"}, {"formula": "Cr", "share_of_atoms": 0.25}], "energy_above_that_mixture_meV_per_atom": 71}, "structure": {"cell": {"a": 5.889}, "sites": [["Cr", "4a", 0, 0, 0], ["Mn", "4c", 0.25, 0.25, 0.25], ["Ir", "4b", 0.5, 0.5, 0.5], ["Si", "4d", 0.75, 0.75, 0.75]], "relaxed_in": "r²SCAN", "before_relaxation": {"source": "a calculated one from the Open Quantum Materials Database", "space_group": "F-43m", "cell": {"a": 5.866}, "sites": [["Cr", "4a", 0, 0, 0], ["Mn", "4c", 0.25, 0.25, 0.25], ["Ir", "4b", 0.5, 0.5, 0.5], ["Si", "4d", 0.75, 0.75, 0.75]]}}, "notes_on_the_results": {"notes": ["The formation energy is relative to antiferromagnetic bcc Cr, antiferromagnetic δ-Mn (lower in r²SCAN than its usual form), fcc Ir and diamond Si."]}, "run_times": {"relaxation_and_ground_state": ["The learned potential PET-OMat, first guess at the structure, which DFT may not use (4 atoms): 8 s on 4 vCPUs (AMD EPYC).", "r²SCAN single point, 13 runs (spin-polarised): from 6 s (4 atoms, 9×9×9 k-mesh, light settings) to 22 s (8 atoms, 512 k-points, light settings) on 4 vCPUs (AMD EPYC), summing to 2.5 min.", "r²SCAN single point, 3 runs (16 atoms, 256 k-points, spin-polarised, light settings): 10 to 29 s each on 16 vCPUs (AMD EPYC), summing to 54 s.", "r²SCAN relaxation, 2 runs (4 atoms, 9×9×9 k-mesh, spin-polarised): 12 s (6 steps) and 13 s (5 steps) on 4 vCPUs (AMD EPYC).", "r²SCAN relaxation, 5 runs (spin-polarised): from 8 s (4 atoms, 16×16×16 k-mesh, 2 steps) to 17 s (8 atoms, 392 k-points, 12 steps) on 16 vCPUs (AMD EPYC), summing to 57 s.", "r²SCAN single point with band energies, 2 runs (4 atoms, 16×16×16 k-mesh, spin-polarised): 12 s (bands at 5 k-points) and 17 s (bands at 145 k-points) on 4 vCPUs (AMD EPYC).", "r²SCAN single point with density of states (4 atoms, 14×14×14 k-mesh, spin-polarised): 17 s on 4 vCPUs (AMD EPYC).", "r²SCAN+SOC single point with density of states (4 atoms, 14×14×14 k-mesh): 26 s on 16 vCPUs (AMD EPYC).", "Together these used 52 vCPU-minutes."]}}